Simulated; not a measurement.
{"formula": "YNi4As2", "space_group": "P4_2/mnm", "property": "dilute substitutional solute", "of": {"solute": "Cu"}, "method": {"name": "r²SCAN supercell, relaxed in a fixed cell and corrected for its strain", "program": "dft", "known_error": "In pure non-magnetic metals, plain r²SCAN missed 22 measured heats of solution by 0.13 eV on average and up to 0.5, 32 changes of volume by 0.6 Å³ and up to 3.8, with transition metals' the worst, and 18 bindings with a vacancy by 0.07 eV and up to 0.2, and all three heats at saturation were 0.3 to 0.7 eV too high; no compound was checked."}, "notes": ["One atom of Cu took the place of one of Ni or As or Y in a supercell of 56 atoms that repeats every 10.2 Å, and the atoms were relaxed in the fixed cell. Each of three unlike sites was calculated."], "caution": "Some of these results are doubtful; see the notes after them.", "values": {"replaces": "Ni", "heat_of_solution_from_its_element_eV": 0.31, "chemical_potential_of_the_replaced_atom_for_that_heat_from_its_element_eV": 0.0, "heat_of_solution_at_saturation_eV": 0.31, "change_of_volume_Å3_per_solute_atom": 2.1}, "structure": {"cell": {"a": 7.217, "c": 3.729}, "sites": [["Y", "2a", 0, 0, 0], ["Ni", "8i", 0.1539, 0.5872, 0], ["As", "4f", 0.2812, 0.2812, 0]], "relaxed_in": "r²SCAN", "starting_structure": "a calculated one from the Materials Project"}, "ground_state": {"method": "r²SCAN", "program": "dft", "energy_above_hull_meV_per_atom": 9, "magnetic_order": "none"}, "notes_on_the_results": {"notes": ["Its heat of solution on Ni is 0.31 eV, counted from fcc Cu (space group Fm-3m). That is for the growth of the host that favours the solute most, with a chemical potential, counted from the element at 0 K, of 0.00 eV for Ni, in equilibrium with elemental Ni. The heat would be 1.04 eV on As and 1.24 eV on Y, in the growth that favours each. None of the compounds of Cu that were calculated would form first in that growth, so the heat at saturation is the same. The higher the heat at saturation, the less dissolves.", "With the Cu on Ni, relaxing moves the nearest atoms: 3 As by 0.05 Å outwards; 6 Ni by 0.01 Å outwards on average. The Cu ends 0.06 Å off the site, and as nearest neighbours has 3 As at 2.45 Å and 6 Ni at 2.52 to 2.66 Å. By the cell's stress and the host's bulk modulus, each atom of Cu would swell the crystal by 2.1 Å³, or 15% of a mean atom's volume. The Cu has next to no moment.", "On As the Cu would change the volume by −1.6 Å³, and has 6 Ni at 2.41 Å and 3 Y at 2.76 to 2.87 Å. On Y it would change the volume by −5.5 Å³, ends 0.83 Å off the site, and has 4 As at 2.47 to 2.84 Å, 4 Ni at 2.73 Å and 1 Y at 2.92 Å.", "No site between the atoms was calculated. Each cell was relaxed again after the Cu had been pushed 0.3 Å off its place, so that no symmetry could hold it. That lowered the cell's energy by 0.16 eV for the lone Cu on Y, and the results above are for that form. A lower form may still have been missed. Zero-point motion and the entropy of vibrations are left out."]}, "run_times": {"this_property": ["Choice of a supercell: 2 s on 16 vCPUs (AMD EPYC).", "r²SCAN single point, 11 runs: from 10 s (14 atoms, 800 k-points) to 6.7 min (56 atoms, 200 k-points) on 16 vCPUs (AMD EPYC), summing to 23 min.", "r²SCAN relaxation in a fixed cell, 10 runs (56 atoms, 3×3×3 k-mesh): from 26 s (4 steps) to 3.0 min (7 steps) on 16 vCPUs, summing to 12 min.", "Together these used 9.2 vCPU-hours.", "Its runs, timed or not, include those on the perfect crystal, but not any shared ones behind its elements' energies and its competing phases."]}}